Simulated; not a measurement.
{"formula": "TiV4Cr", "space_group": "P4/mmm", "property": "electric field gradients and quadrupole couplings", "method": {"name": "r²SCAN", "program": "dft", "known_error": "In our tests on 74 crystals, none a known magnet or with a U, 83 quadrupole couplings lay typically 10% from the measured ones, but small ones can be far off, and in four salts with nearly degenerate d orbitals Fe's Mössbauer splittings were mostly 1.6 to 3 times too large."}, "notes": ["The gradients are for atoms at rest. Vzz is the tensor's principal value of largest size. A coupling is the size of eQVzz/h, for the isotope's tabulated quadrupole moment Q (Stone, IAEA, INDC(NDS)-0833, 2021). A site's number counts its element's sites in the structure's order.", "The remaining notes are on the crystal's structure and ground state.", "r²SCAN puts the magnetic metals Cr, Fe and Co too low in energy beside many of their compounds, so one that has been made can seem unstable, most of all where that element is among its competing phases.", "r²SCAN can give a metal moments that are too large, or that the real one lacks, and can choose the wrong order.", "r²SCAN's large moments on V made several metals' volumes over 5% too large in our tests."], "caution": "Some of these results are doubtful; see the notes after them.", "values": {"sites": {"Ti": {"Vzz_1e21_V_per_m2": -0.11, "asymmetry": 0.0, "isotope": "49Ti", "quadrupole_coupling_size_MHz": 0.659, "highest_NQR_line_MHz": 0.141}, "V1": {"Vzz_1e21_V_per_m2": -0.52, "asymmetry": 0.93, "Vzz_axis": "at right angles to c", "isotope": "51V", "quadrupole_coupling_size_MHz": 0.656, "highest_NQR_line_MHz": 0.127}, "V2": {"Vzz_1e21_V_per_m2": 1.58, "asymmetry": 0.0, "Vzz_axis": "along c", "isotope": "51V", "quadrupole_coupling_size_MHz": 1.98, "highest_NQR_line_MHz": 0.425}, "Cr": {"Vzz_1e21_V_per_m2": -2.15, "asymmetry": 0.0, "isotope": "53Cr", "quadrupole_coupling_size_MHz": 7.78, "highest_NQR_line_MHz": 3.89}}}, "structure": {"cell": {"a": 3.016, "c": 9.298}, "sites": [["Ti", "1a", 0, 0, 0], ["V", "2g", 0, 0, 0.3494], ["V", "2h", 0.5, 0.5, 0.181], ["Cr", "1d", 0.5, 0.5, 0.5]], "relaxed_in": "r²SCAN", "starting_structure": "a calculated one from the Alexandria database"}, "ground_state": {"method": "r²SCAN", "program": "dft", "energy_above_hull_meV_per_atom": 35, "magnetic_order": "ferrimagnetic", "kind_of_order_is_decided_in_this_method": false}, "notes_on_the_results": {"notes": ["By Löwdin's projections, V1's d orbitals hold 3.95 electrons, and dxy + dx²−y² − (dxz + dyz)/2 − dz² is −0.04, with z along the axis of Vzz; V2's d orbitals hold 3.91 electrons, and dxy + dx²−y² − (dxz + dyz)/2 − dz² is +0.03, with z along the axis of Vzz. These counts move charge from anions to cations, so they compare only between sites with like neighbours, and to about 0.03 electron. A positive imbalance makes Vzz more positive, but uneven p orbitals, which aren't counted, often outweigh it.", "At Ti and Cr, a coarser mesh of k-points may change the gradient by up to a quarter, or by 0.04 × 10²¹ V/m² where it is small.", "The gradients are those of the magnetic state, whose order, uneven filling of the orbitals or slight distortion can give a site a gradient or an asymmetry that the structure's symmetry forbids. Where it makes a site's atoms differ, the largest is given. Vzz runs from +1.27 to +1.58 at V2 and from −2.15 to −0.50 at Cr. An NQR line leaves out the hyperfine field of that order, which would split it.", "Where the asymmetry is near 1, Vzz's sign and axis say little.", "The remaining notes are on the crystal's structure and ground state.", "The crystal's relaxation began in space group C2/m with 6 atoms in the primitive cell, and ended within 0.03 Å of the higher symmetry of space group P4/mmm.", "The magnetic order is undecided, since the lowest states are too close to rank with confidence."]}, "run_times": {"this_property": ["r²SCAN single point with electric field gradients, 2 runs (12 atoms, spin-polarised): 94 s (512 k-points) and 2.6 min (1,125 k-points) on 16 vCPUs (AMD EPYC).", "r²SCAN single point (12 atoms, 512 k-points, spin-polarised): 90 s on 16 vCPUs (AMD EPYC).", "Together these used 91 vCPU-minutes."]}}